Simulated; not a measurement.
{"formula": "PbTe3", "space_group": "I4/mmm", "property": "optical response and colour of a metal", "method": {"name": "r²SCAN+rVV10", "program": "dft", "known_error": "In our tests on 21 metals, its reflectance near 633 nm missed the measured one by 4 percentage points in the median, but by 19 to 28 in copper, TiN and AuAl₂, and in an earlier test by 38 in VN."}, "notes": ["The spectrum is that of independent particles, without local fields or spin–orbit coupling. The free electrons' damping isn't calculated, but taken as 0.1 eV. The transitions between bands are smeared by 0.1 eV, and their lifetimes, which would smooth peaks and dips, are left out.", "A reflectance is a flat surface's at normal incidence, and the colour is that of its mirror reflection in daylight. They and ε are means over polarisations. The film is free-standing and has that mean ε, and the sunlight is AM1.5G. The sphere is far smaller than the wavelength, and a value for a range is a mean over photon energy.", "The lowest plasmon is taken as the first energy at which ε₁ rises through zero with an ε₂ under 2, or under 5 if that zero is sharp. The strongest peak of energy loss can lie far higher."], "caution": "The crystal's structure or ground state is in some doubt; see the notes after the results.", "structure": {"cell": {"a": 4.538, "c": 12.789}, "sites": [["Pb", "2a", 0, 0, 0], ["Te", "2b", 0, 0, 0.5], ["Te", "4e", 0, 0, 0.2491]], "relaxed_in": "r²SCAN+rVV10", "starting_structure": "a calculated one from the Alexandria database"}, "values": {"unscreened_plasma_energy_of_free_electrons_eV": 7.87, "least_unscreened_plasma_energy_over_polarisations_eV": 7.53, "polarisation_of_plasmon_and_onset": "along c", "lowest_plasmon_eV": 5.38, "interband_onset_eV": null, "reflectance_percent": {"450 nm": 80, "550 nm": 77, "633 nm": 68, "650 nm": 66}, "permittivity_at_633_nm": {"ε1": -0.66, "ε2": 27}, "interband_ε2": {"0.5 eV": 26, "0.75 eV": 33, "1 eV": 12, "1.25 eV": 9.0, "1.5 eV": 8.4, "2 eV": 29, "3 eV": 5.8, "5 eV": 1.5}, "plasmonic_quality_−ε1/ε2_at_633_nm": 0.02, "colour_CIELAB": {"L*": 89, "a*": -3, "b*": -4, "C*": 4}, "sunlight_absorbed_by_an_opaque_piece_percent": 22, "daylight_through_a_10_nm_film_percent": 14, "width_of_hyperbolic_range_eV": 0.0, "absorption_of_a_small_sphere_in_water_um2_per_um3": {"400 to 700 nm": 9.0, "700 to 1350 nm": 5.2}, "mean_interband_ε2_from_800_to_2500_nm": 17}, "ground_state": {"method": "r²SCAN+rVV10", "program": "dft", "energy_above_hull_meV_per_atom": 101, "magnetic_order": "none"}, "notes_on_the_results": {"notes": ["The free electrons' plasma energy is 7.87 eV (7.5 across c and 8.5 along c). The plasmon is given for light polarised along c, where the crystal conducts best. With the transitions between bands, the lowest plasmon lies at 5.38 eV, where that polarisation's ε₁ rises through zero and ε₂, with the free electrons' part, is 1.2. By axis, the lowest plasmons are: 5.72 eV (a zero at 1.53 eV is too damped) across c and 5.38 eV along c.", "Up to 8 eV, the mean ε₂ of the transitions between bands has local peaks of 32 at 2.1 eV and 6.3 at 7.1 eV. For light polarised along c, the ε₂ of the transitions between bands is already over 1 at 0.3 eV, the lowest energy that is looked at, so no onset is given. A clear window, in which it stays under 1 just above the plasmon, is looked for only where the plasmon lies under 5 eV.", "At 633 nm, by axis, ε is 11 + 35i across c and −24 + 9.0i along c. Depending on the polarisation, it reflects 59% across c and 87% along c, a contrast of 28 points.", "Between 0.5 and 5 eV, a small sphere of it in water absorbs with its most prominent peak at 4.68 eV, where its cross-section for each volume is 243 μm² per μm³ and ε is −3.4 + 1.8i for the polarisation that absorbs most. The sphere's plasmon needs ε₁ near −3.5 and a small ε₂.", "From 1.54 eV to 2.06 eV, ε₁ is negative for one polarisation and positive for another, and that is the widest of several such stretches. But to count as hyperbolic it has to be larger in size than ε₂ in both, and no such range is 0.05 eV wide. Within that stretch it comes nearest at 1.68 eV, where ε is 8.8 + 15i across c and −34 + 13i along c.", "The remaining notes are on the crystal's structure and ground state.", "The crystal's relaxation began in space group Immm with 4 atoms in the primitive cell, and ended within 0.03 Å of the higher symmetry of space group I4/mmm.", "Another structure of this formula, one from Alexandria in space group P4/mmm, lies 38 meV per atom below the crystal."]}, "run_times": {"this_property": ["r²SCAN+rVV10 single point with independent-particle optics (4 atoms, 512 k-points, 69 bands, k·p interpolation between the k-points): 63 s on 4 vCPUs (AMD EPYC)."]}}